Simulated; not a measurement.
{"formula": "NbVMoRu", "space_group": "P4mm", "property": "Mössbauer parameters", "of": {"nucleus": "99Ru"}, "method": {"name": "r²SCAN", "program": "dft", "known_error": "In our tests its isomer shifts missed 11 measured ones by 0.06 mm/s on average, of a range of 1.9."}, "notes": ["The parameters are for atoms at rest. Velocities are for the γ ray of 89.4 keV. The coupling is eQVzz, for the excited level's tabulated quadrupole moment Q of +231 mb (Stone, IAEA, INDC(NDS)-0833, 2021).", "The isomer shift is against Ru metal, from the density at the nucleus by a straight line that is fitted to the measured shifts of 11 sites. Four of those are complex ions, which we calculated in salts of our own choice. We haven't compared this nucleus's calculated couplings with measured ones."], "values": {"sites": {"Ru": {"isomer_shift_mm_per_s": 0.01, "quadrupole_coupling_mm_per_s": -0.35, "Vzz_1e21_V_per_m2": -4.54, "asymmetry": 0, "Vzz_axis": "along c (towards a neighbouring Mo)"}}}, "structure": {"cell": {"a": 3.109, "c": 6.232}, "sites": [["Nb", "1a", 0, 0, 0], ["V", "1a", 0, 0, 0.4954], ["Mo", "1b", 0.5, 0.5, 0.2648], ["Ru", "1b", 0.5, 0.5, 0.7437]], "relaxed_in": "r²SCAN", "starting_structure": "a calculated one from the Alexandria database"}, "ground_state": {"method": "r²SCAN", "program": "dft", "energy_above_hull_meV_per_atom": 51, "magnetic_order": "none"}, "notes_on_the_results": {"notes": ["By Löwdin's projections, Ru's d orbitals hold 7.33 electrons, and dxy + dx²−y² − (dxz + dyz)/2 − dz² is +0.01, with z along the axis of Vzz. These counts move charge from anions to cations, so they compare only between sites with like neighbours, and to about 0.03 electron. A positive imbalance makes Vzz more positive, but uneven p orbitals, which aren't counted, often outweigh it."]}, "run_times": {"this_property": ["r²SCAN single point with electric field gradients (4 atoms, 16,224 k-points): 17 s on 16 vCPUs (AMD EPYC).", "r²SCAN single point with electric field gradients (4 atoms, 6,084 k-points): 58 s on 4 vCPUs (Intel Xeon).", "r²SCAN single point (4 atoms, 3,388 k-points): 46 s on 4 vCPUs (Intel Xeon).", "Together these used 11 vCPU-minutes."]}}